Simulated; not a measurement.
{"subject": "Segregation of S in place of Sc to the coincidence interface of Al3Sc(111) with Ru(0001)", "series": ["Guests in place of Sc at the coincidence interface of Al3Sc(111) with Ru(0001), in which the guest changes", "S in place of Sc at the interfaces of Al3Sc (L12), in which the other material or the faces that meet changes"], "method": "Plane-wave PAW r²SCAN, at a cutoff of 450 eV, with no spin–orbit coupling, zero-point energy or entropy. The periodic cell has 124 sites and one guest for every 0.87 nm² of the interface, 10.0 Å from its images. Its size is fixed, and its second interface, whose atoms are held, is 14.1 Å away across the Al3Sc. The learned potential PET-MAD proposed forms at the interface from 36 starts. r²SCAN relaxed 4 of those forms, mostly the likeliest to be lowest. The perfect crystal, in a cell of 108 sites, was searched likewise. Throughout, the perfect crystal included, the guest replaces one Sc atom. It may prefer another sort of site, which isn't compared here. A guest beside a vacancy wasn't tried, and a large one may lie lower there. Nor was it tried on the sites of the Ru or inside that, where it may lie lower. Relaxations ran to 0.015 eV/Å, looser than the program's default, on 4 k-points with a Gaussian smearing of 0.25 eV. Each energy is a single point on 27 k-points, at a smearing of 0.15 eV, with a search for lower electronic states, extrapolated to no smearing. In those the program solves a few k-points and interpolates to the rest, which isn't its default, and the search's trials take a coarser mesh. The other cells' meshes are about as dense. The other methods are such single points on r²SCAN's lowest structures, scaled to their own volume of Al3Sc: PBEsol (360 eV, lengths × 0.9961) and RPBE (360 eV, lengths × 1.0128). Neighbours are an element's atoms up to 1.25 times as far as its nearest. A segregation energy is a form's energy less that of the guest's lowest form in the perfect crystal, so a negative one means that the interface binds it. Whether the guest would dissolve or precipitate isn't tested.", "known_errors": "In our tests on 6 cases at interfaces, twice the area moved the lowest segregation energy by 0.04 eV on average (8% of the mean size, and at most 0.11 eV), and the change in the work of separation by 0.07 eV on average (8% of the mean size, and at most 0.18 eV). Harder searches on other potentials found a form over 0.05 eV lower, in the bulk or at the interface, in none of 20 random cases, and on the faces in 4 of 20. None of those tests had a compound wire or SiO2. ", "lab_check": "Too few measurements could be compared to pass or fail our segregation energies at interfaces. Against the only one, a loosely measured enthalpy at Al's interface with Al₂O₃, r²SCAN bound the guest too weakly, by 57% of the measured size.", "clean_interface": {"method": "r²SCAN", "surface_cells_of_wire_and_partner": [3, 13], "angle_between_their_shortest_lattice_vectors_deg": 16.1, "wire_strain_percent": 0, "partner_principal_strains_percent": [2.7, 2.7], "wire_thickness_A": 14.1, "partner_thickness_A": 8.5, "wire_atoms_in_a_full_layer": 12, "wire_atoms_added_at_the_interface": 0, "wires_outer_layers": [{"atoms": 12, "spacing_from_the_partners_first_layer_A": 2.17}], "pairs_across_the_interface": {"Al-Ru": {"shortest_A": 2.42, "within_3.2_A": {"pairs_per_nm2": 31.1, "mean_A": 2.71}}, "Sc-Ru": {"shortest_A": 2.45, "within_3.79_A": {"pairs_per_nm2": 15.0, "mean_A": 3.11}}}, "work_of_separation_J_m2": 3.97, "work_of_parting_one_layer_within_the_wire_J_m2": 2.54, "found_by": "learned potentials' searches over translations and the number of the wire's formula units, with the lowest forms relaxed in r²SCAN. The orientation and termination were chosen, and the interface was kept sharp."}, "in_the_perfect_crystal": [{"form": "in place of Sc", "r²SCAN": {"site_without_the_guest": {"neighbours": "12 Al at a mean 2.89 Å", "Voronoi_volume_A3": 17.1}, "guest_off_that_site_A": 1.26, "guest_to_neighbours_A": {"Al": [2.34, 2.35, 2.35, 2.35], "Sc": [2.81]}, "guest_Voronoi_volume_A3": 16.5, "largest_move_of_the_host_A": 0.17, "guest_Bader_charge_e": -2.08}}], "at_the_interface": [{"form": "in place of Sc, 0.5 Å from the plane (the tightest site)", "such_places_per_nm2": 1.15, "r²SCAN": {"site_without_the_guest": {"neighbours": "3 Ru at a mean 2.77 Å and 9 Al at a mean 2.87 Å", "Voronoi_volume_A3": 16.4}, "guest_off_that_site_A": 0.69, "guest_to_neighbours_A": {"Ru": [2.26, 2.26, 2.26], "Al": [2.9, 2.91, 2.92, 2.94, 2.94, 2.94, 3.32, 3.33, 3.33]}, "guest_Voronoi_volume_A3": 15.2, "largest_move_of_the_host_A": 0.11, "guest_Bader_charge_e": -0.75, "segregation_energy_eV": -1.33}}, {"form": "in place of Sc, 1.9 Å from the plane", "such_places_per_nm2": 1.15, "r²SCAN": {"site_without_the_guest": {"neighbours": "1 Ru at a mean 2.45 Å and 9 Al at a mean 2.91 Å", "Voronoi_volume_A3": 17.4}, "guest_off_that_site_A": 1.24, "guest_to_neighbours_A": {"Al": [2.3, 2.35, 2.35, 2.48], "Sc": [2.79], "Ru": [3.13, 3.6, 3.71]}, "guest_Voronoi_volume_A3": 15.9, "largest_move_of_the_host_A": 0.26, "guest_Bader_charge_e": -2.01, "segregation_energy_eV": -1.11}}, {"form": "in place of Sc, 0.6 Å from the plane", "such_places_per_nm2": 1.15, "r²SCAN": {"site_without_the_guest": {"neighbours": "3 Ru at a mean 2.78 Å and 9 Al at a mean 2.88 Å", "Voronoi_volume_A3": 16.6}, "guest_off_that_site_A": 0.64, "guest_to_neighbours_A": {"Ru": [2.26, 2.26, 2.26], "Al": [2.91, 2.91, 2.93, 2.95, 2.95, 2.95, 3.27, 3.27, 3.27]}, "guest_Voronoi_volume_A3": 15.3, "largest_move_of_the_host_A": 0.12, "guest_Bader_charge_e": -0.74, "segregation_energy_eV": -1.03}}, {"form": "in place of Sc, 2.6 Å from the plane (the roomiest site)", "such_places_per_nm2": 3.46, "r²SCAN": {"site_without_the_guest": {"neighbours": "12 Al at a mean 2.91 Å", "Voronoi_volume_A3": 17.5}, "guest_off_that_site_A": 1.35, "guest_to_neighbours_A": {"Al": [2.34, 2.36, 2.45, 2.52, 2.85], "Sc": [2.64]}, "guest_Voronoi_volume_A3": 16.7, "largest_move_of_the_host_A": 0.35, "guest_Bader_charge_e": -1.97, "segregation_energy_eV": -0.93}}], "lowest_form": {"segregation_energy_eV": {"r²SCAN": -1.33, "PBEsol": -1.45, "RPBE": -1.21}, "agreement": "The methods agree on the sign. In r²SCAN, PBEsol and RPBE the interface binds the guest. They span 0.24 eV, or 17% of the largest."}, "cohesion": {"method": "The cell is parted between its two materials by 13 Å of vacuum, with a dipole correction, and relaxed. The change in the work of separation is the guest's energy on the faces less that in its lowest form at the interface (Rice and Wang's measure), so a positive one strengthens it and a negative one embrittles it. This is ideal brittle parting, with no plasticity, and it matters only as far as the guest gathers there. r²SCAN relaxed 4 forms on the faces, all but one from the potential. The two materials stay joined at the cell's second interface.", "lab_check": "This sort missed its lab check, of the sign of a guest's effect on adhesion. With the guest in the lowest form that counted on either face, r²SCAN (in some cases r²SCAN+rVV10) had the right sign in 12 of 13 cases where it lowers a measured adhesion, and in 6 of 11 where it raises one (3 of 11 before we found values on oxides' faces unsound, and stopped counting them). With the guest kept on the wire's face those were 9 of 13 and 9 of 11. Most of the measurements are loose, and a bare face can be far more reactive than a real one.", "doubts": ["Some of these results are doubtful; see the notes after them."], "with_the_guest_on_the_face_of_the_wire": {"form": "0.7 Å beyond the outermost plane of the face of Al3Sc, with one Sc site left empty 3.6 Å away", "r²SCAN": {"site_without_the_guest": {"neighbours": "9 Al at a mean 2.88 Å"}, "guest_off_that_site_A": 3.61, "guest_to_neighbours_A": {"Al": [2.36, 2.36, 2.36], "Sc": [3.15, 3.33, 3.33]}, "largest_move_of_the_host_A": 0.65, "guest_Bader_charge_e": -1.7, "change_in_work_function_eV": -0.21, "segregation_energy_eV": -2.21}, "change_in_work_of_separation_eV_per_guest": {"r²SCAN": -0.88, "PBEsol": -0.32, "RPBE": -0.65}, "at_this_coverage": {"r²SCAN": {"J_m2": -0.16, "percent_of_the_clean_work": -4.1}}, "agreement": "The methods agree on the sign. In r²SCAN, PBEsol and RPBE it lowers the work of this parting, which isn't the easiest. They span 0.56 eV, or 64% of the largest."}, "with_the_guest_on_the_face_of_the_other_material": {"form": "1.6 Å beyond the outermost plane of the face of Ru, with one Sc site left empty on the other face", "r²SCAN": {"site_without_the_guest": {"neighbours": "9 Al at a mean 2.88 Å"}, "guest_to_neighbours_A": {"Ru": [2.29, 2.29, 2.3]}, "largest_move_of_the_host_A": 0.17, "guest_Bader_charge_e": -0.53, "change_in_work_function_eV": 0.1, "segregation_energy_eV": -3.05}, "change_in_work_of_separation_eV_per_guest": {"r²SCAN": -1.72, "PBEsol": -1.4, "RPBE": -1.42}, "at_this_coverage": {"r²SCAN": {"J_m2": -0.32, "percent_of_the_clean_work": -8.0}}, "agreement": "The methods agree on the sign. In r²SCAN, PBEsol and RPBE it lowers the work of separation of the interface. They span 0.32 eV, or 19% of the largest."}, "notes_on_the_results": {"doubts": ["The clean Al3Sc parts more easily within itself, so this isn't where the joint would break, and its own atoms may also gain by staying on the other face."]}}, "structure": {"about": "The lowest form at the interface, relaxed in r²SCAN, in Å, from the guest outwards. The interface is normal to z.", "cell": [[8.669, 5.005, 0.0], [-8.669, 5.005, 0.0], [0.0, 0.0, 22.54]], "atoms": "S 0.00 0.00 0.00; Ru -1.19 1.16 1.53; Ru 1.60 0.44 1.53; Ru -0.41 -1.61 1.53; Al 1.16 -2.60 -0.55; Al 1.65 2.32 -0.56; Al -2.85 0.29 -0.56; Al -1.46 -2.49 -0.57; Al 2.88 0.01 -0.57; Al -1.45 2.50 -0.58; Al 1.39 -0.83 -2.90; Al -1.44 -0.79 -2.90; Al 0.02 1.64 -2.90; Ru 0.85 3.19 1.57; Ru -3.19 -0.87 1.56; Ru 2.34 -2.34 1.56; Ru 0.00 0.00 3.72; Ru 3.49 2.34 1.62; Ru -3.79 1.84 1.62; Ru 0.30 -4.21 1.63; Sc -0.03 -3.39 -3.00; Sc 2.95 1.69 -3.00; Ru -1.75 3.88 1.54; Ru 4.24 -0.43 1.54; Ru -2.49 -3.47 1.54; Sc -2.94 1.72 -3.00; Ru -0.69 2.67 3.66; Ru -1.97 -1.94 3.66; Ru 2.66 -0.74 3.66; Ru -2.65 0.71 3.68; Ru 1.95 1.94 3.68; Ru 0.71 -2.66 3.68; Al 4.10 -2.34 -0.56; Al -0.03 4.73 -0.56; Al -4.10 -2.37 -0.57; Al 2.84 -3.33 -2.99; Al 4.28 -0.83 -3.01; Al 1.46 4.14 -2.99; Al -2.88 -3.29 -3.01; Al -4.32 -0.79 -2.99; Al -1.43 4.14 -3.01; Al 1.44 0.84 -5.34; Al -0.01 -1.67 -5.34; Al -1.45 0.84 -5.34; Sc 5.77 0.00 -0.72; Sc -5.79 0.01 -0.63; Ru -1.13 1.14 5.76; Ru 1.55 0.40 5.76; Ru -0.42 -1.55 5.76; Ru 4.66 1.15 3.65; Ru -5.78 -0.01 1.82; Ru -4.65 -1.19 3.74; Sc 2.88 -1.67 -5.35; Sc -2.89 -1.66 -5.35; Sc 0.00 3.34 -5.35; Ru 0.82 3.06 5.78; Ru -3.06 -0.82 5.77; Ru 2.24 -2.25 5.78; Ru 5.34 -1.56 3.65; Ru -5.32 1.57 3.74; Al 1.44 -4.17 -5.36; Al 4.32 0.84 -5.37; Al -4.34 0.84 -5.36; Al -1.44 -4.16 -5.37; Al -2.90 3.33 -5.37; Ru -1.80 3.83 5.70; Ru 4.22 -0.36 5.70; Ru -2.42 -3.48 5.70; Ru -3.76 1.91 5.75; Ru 3.54 2.30 5.76; Ru 0.23 -4.22 5.75; Sc 0.00 0.00 -7.73; Ru 0.00 0.00 7.90; Al -5.78 -1.66 -5.36; Ru -5.78 0.00 5.76; Ru 7.34 0.39 3.65; Al 1.43 -2.50 -7.72; Al 1.44 2.50 -7.72; Al 2.88 0.00 -7.73; Al -2.89 0.01 -7.72; Al -1.45 -2.50 -7.73; Al -1.45 2.50 -7.73; Ru -7.37 -0.39 3.74; Ru 1.99 1.99 7.83; Ru -2.72 0.72 7.83; Ru 0.73 -2.72 7.83; Ru -0.83 2.65 7.87; Ru 2.71 -0.61 7.87; Ru -1.88 -2.05 7.87; Ru -4.65 -1.13 7.83; Ru 4.73 1.25 7.77; Al 4.32 2.50 -7.72; Al 0.00 -4.99 -7.72; Al -4.33 2.50 -7.72; Ru 5.22 -1.54 7.77; Ru -5.37 1.54 7.83; Sc 5.78 0.00 -7.73; Sc -5.78 0.00 -7.73; Al -1.36 0.90 9.94; Al 1.47 0.73 9.94; Al -0.10 -1.64 9.94; Al 1.44 -0.84 -10.11; Al 0.00 1.66 -10.11; Al -1.44 -0.83 -10.11; Sc 2.87 1.67 -10.10; Sc -2.88 1.65 -10.10; Sc 0.01 -3.32 -10.10; Sc 0.07 3.44 10.13; Sc -3.02 -1.66 10.13; Sc 2.95 -1.78 10.13; Ru 7.39 0.29 7.77; Ru -7.32 -0.42 7.83; Al 2.82 3.28 9.94; Al -4.25 0.80 9.94; Al 1.43 -4.09 9.94; Al -2.73 3.34 10.08; Al 4.26 0.69 10.08; Al -1.53 -4.03 10.08; Al 4.35 -0.84 -10.08; Al -4.36 -0.83 -10.09; Al 5.76 1.65 -10.08; Al -5.78 1.65 -10.09; Al -7.21 -0.82 -10.09; Al 7.22 -0.81 -10.08"}, "run_times": ["relaxations with the learned potential PET-MAD, which propose the guest's sites, 3 runs (108 to 124 atoms): 122 to 141 s each on 16 vCPUs (AMD EPYC, Intel Xeon).", "r²SCAN relaxation, 15 runs (108 to 124 atoms): 61 to 900 s each on 8 vCPUs (AMD EPYC, AMD EPYC 9755, Intel Xeon).", "r²SCAN single point, with a search for lower electronic states, in the DFT code, 2 runs (108 atoms): 221 to 362 s each on 8 vCPUs (AMD EPYC, Intel Xeon).", "PBEsol stresses of the perfect crystal, for its lattice, in the DFT code (4 atoms): 5 s on 16 vCPUs (AMD EPYC).", "PBEsol single point, with a search for lower electronic states, in the DFT code, 2 runs (108 atoms): 75 to 472 s each on 8 vCPUs (AMD EPYC, Intel Xeon).", "RPBE stresses of the perfect crystal, for its lattice, in the DFT code (4 atoms): 5 s on 16 vCPUs (AMD EPYC).", "RPBE single point, with a search for lower electronic states, in the DFT code, 2 runs (108 atoms): 100 to 492 s each on 8 vCPUs (AMD EPYC, Intel Xeon).", "r²SCAN single point, with a search for lower electronic states, in the DFT code, 6 runs (124 atoms): 408 to 801 s each on 16 vCPUs (AMD EPYC, Intel Xeon).", "PBEsol single point, with a search for lower electronic states, in the DFT code, 3 runs (124 atoms): 132 to 269 s each on 16 vCPUs (AMD EPYC, AMD EPYC 9755, Intel Xeon).", "RPBE single point, with a search for lower electronic states, in the DFT code, 3 runs (124 atoms): 222 to 420 s each on 16 vCPUs (AMD EPYC, AMD EPYC 9755, Intel Xeon).", "r²SCAN single point, with a search for lower electronic states, in the DFT code (124 atoms): 45 s on one H200.", "r²SCAN single point, with a search for lower electronic states, in the DFT code (124 atoms): 46 s on one H100.", "PBEsol single point, with a search for lower electronic states, in the DFT code (124 atoms): 22 s on one H200.", "RPBE single point, with a search for lower electronic states, in the DFT code (124 atoms): 21 s on one H200.", "PBEsol single point, with a search for lower electronic states, in the DFT code (124 atoms): 21 s on one H100.", "RPBE single point, with a search for lower electronic states, in the DFT code (124 atoms): 22 s on one H100."]}